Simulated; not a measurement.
{"formula": "TiNbPd6", "space_group": "P4/mmm", "property": "Bader charges", "method": {"name": "r²SCAN, with Bader's analysis of the density", "program": "our DFT code", "known_error": "In our tests on over 100 crystals, our DFT code's and VASP's mean charges of an element differed by 0.01 e in the median, and by about 0.3 e at most, in perchlorates, where our DFT code's match a calculation with all the electrons."}, "notes": ["A Bader charge is not an oxidation state: in a salt it's usually smaller, and in an alloy it also counts how the atoms share the space.", "Our own script averages the atoms' charges, and gives any maximum of the density on a bond between two like atoms of a non-metal or metalloid to those atoms.", "Electrons between the atoms, as in an electride, count as an atom's unless the density has a maximum there.", "The remaining notes are on the crystal's structure and ground state.", "r²SCAN can give a metal moments that are too large, or that the real one lacks, and can choose the wrong order."], "structure": {"cell": {"a": 3.925, "c": 7.835}, "sites": [["Ti", "1a", 0, 0, 0], ["Nb", "1b", 0, 0, 0.5], ["Pd", "1c", 0.5, 0.5, 0], ["Pd", "1d", 0.5, 0.5, 0.5], ["Pd", "4i", 0, 0.5, 0.2487]], "relaxed_in": "r²SCAN", "starting_structure": "a calculated one from the Alexandria database"}, "values": {"mean_charges_e": {"Ti": 1.53, "Nb": 1.45, "Pd": -0.5}, "mean_basin_volumes_Å3": {"Ti": 9.8, "Nb": 12.9, "Pd": 16.3}}, "ground_state": {"method": "r²SCAN", "program": "our DFT code", "energy_above_hull_meV_per_atom": 74, "magnetic_order": "antiferromagnetic"}, "run_times": {"this_property": ["Our DFT code, r²SCAN single point with Bader charges (16 atoms, 392 k-points, spin-polarised): 1.9 min on 16 vCPUs (Intel Xeon)."]}}